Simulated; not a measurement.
{"formula": "Ni6ZnB3", "space_group": "Cmc2_1", "property": "electric field gradients and quadrupole couplings", "method": {"name": "r²SCAN", "program": "our DFT code", "known_error": "In our tests on 74 crystals, 83 quadrupole couplings of various elements lay typically 10% from the measured ones, and within 25% four times in five, though small ones can be far off."}, "notes": ["The gradients are for atoms at rest. Vzz is the tensor's principal value of largest size. A coupling is the size of eQVzz/h, for the isotope's tabulated quadrupole moment Q (Stone, IAEA, INDC(NDS)-0833, 2021). A site's number counts its element's sites in the structure's order.", "The gradient at Ni1, Ni2, Ni3 and Ni4 is less sure than the known error says. In our repeats of gradients over 0.3 × 10²¹ V/m² that passed our other checks, our DFT code's and VASP's sizes differed by over a quarter at 17 of 48 sites of Ni and 12 of 44 of Ir, against 4% of all others."], "caution": "Some of these results are doubtful; see the notes after them.", "structure": {"cell": {"a": 7.874, "b": 9.395, "c": 5.152}, "sites": [["Ni", "4a", 0, 0.0154, 0], ["Ni", "4a", 0, 0.2273, 0.3089], ["Ni", "8b", 0.1652, 0.461, 0.4295], ["Ni", "8b", 0.2389, 0.2968, 0.0609], ["Zn", "4a", 0, 0.2856, 0.7603], ["B", "4a", 0, 0.4092, 0.1321], ["B", "8b", 0.1899, 0.1012, 0.2336]], "relaxed_in": "r²SCAN", "starting_structure": "a calculated one from the Alexandria database"}, "values": {"sites": {"Ni1": {"Vzz_1e21_V_per_m2": 2.58, "asymmetry": 0.87, "isotope": "61Ni", "quadrupole_coupling_size_MHz": 10.1, "highest_NQR_line_MHz": 5.64}, "Ni2": {"Vzz_1e21_V_per_m2": -3.85, "asymmetry": 0.42, "isotope": "61Ni", "quadrupole_coupling_size_MHz": 15.1, "highest_NQR_line_MHz": 7.76}, "Ni3": {"Vzz_1e21_V_per_m2": -3.27, "asymmetry": 0.23, "isotope": "61Ni", "quadrupole_coupling_size_MHz": 12.8, "highest_NQR_line_MHz": 6.46}, "Ni4": {"Vzz_1e21_V_per_m2": 2.29, "asymmetry": 0.99, "isotope": "61Ni", "quadrupole_coupling_size_MHz": 8.99, "highest_NQR_line_MHz": 5.18}, "Zn": {"Vzz_1e21_V_per_m2": 6.39, "asymmetry": 0.38, "isotope": "67Zn", "quadrupole_coupling_size_MHz": 18.8, "highest_NQR_line_MHz": 5.5}, "B1": {"Vzz_1e21_V_per_m2": 0.78, "asymmetry": 0.14, "Vzz_axis": "at 78° to its shortest bond (to Ni)", "isotope": "11B", "quadrupole_coupling_size_MHz": 0.766, "highest_NQR_line_MHz": 0.384}, "B2": {"Vzz_1e21_V_per_m2": 0.53, "asymmetry": 0.54, "Vzz_axis": "at 75° to its shortest bond (to Ni)", "isotope": "11B", "quadrupole_coupling_size_MHz": 0.525, "highest_NQR_line_MHz": 0.275}}}, "ground_state": {"method": "r²SCAN", "program": "our DFT code", "energy_above_hull_meV_per_atom": 83, "magnetic_order": "none"}, "notes_on_the_results": {"notes": ["By Löwdin's projections, B1's p orbital along the axis of Vzz holds 0.93 electrons, and the two across it 1.00 each on average; B2's p orbital along the axis of Vzz holds 0.95 electrons, and the two across it 0.97 each on average. These counts move charge from anions to cations, so they compare only between sites with like neighbours, and to about 0.03 electron. In our tests an imbalance of under 0.2 electron followed the gradient poorly.", "At Ni1, Ni2, Ni3, Ni4 and Zn, a coarser mesh of k-points may change the gradient by up to a quarter, or by 0.04 × 10²¹ V/m² where it is small.", "Where the asymmetry is near 1, Vzz's sign and axis say little."]}, "run_times": {"this_property": ["Our DFT code, r²SCAN single point with electric field gradients, 2 runs (20 atoms): 53 s (480 k-points) and 1.8 min (1,024 k-points) on 16 vCPUs (Intel Xeon).", "Our DFT code, r²SCAN single point (20 atoms, 480 k-points): 82 s on 16 vCPUs (Intel Xeon).", "Together these used 64 vCPU-minutes."]}}